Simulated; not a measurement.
{"fragment": "CH2C(CH2)NC(CH2)N", "formula": "C5H6N2", "face": "δ-Ni₂Si(100)", "about": "Part of a network of reactions for the thermal atomic layer deposition of Ni2Si on itself. The slab was cut from the crystal at rev-vdW-DF2's lattice (a = 5.016, b = 3.715, c = 7.040 Å), and is 6.9 Å thick, with its lowest 44% of atoms held and Ni outermost. In rev-vdW-DF2 it had the lowest surface energy, by only 1 to 3%, of 57 endings of 9 low-index faces that aren't polar, each in its smallest cell, at chemical potentials midway between those of the film's equilibria with its two neighbouring solids. In rev-vdW-DF2's tests of this slab with Cl, CO and an adatom, a finer k-mesh than the energies' moved an energy of adsorption by up to 0.007 eV (0.5%), a wider cell (where the site was the same) by 0.009 eV (0.7%), and more held layers by 0.07 eV (5.0%), where the percentages are of those energies' mean size. The film is taken to be this form of the crystal, though it may grow in another, or be amorphous.", "method": "Plane-wave PAW DFT. rev-vdW-DF2 made the structures and vibrations, from starts that learned potentials proposed, and r²SCAN+rVV10, optB88-vdW and RPBE are single points on those structures. optB88-vdW is close kin to rev-vdW-DF2, so their agreement shows little, and RPBE has no dispersion, so it binds large fragments too weakly. A star marks what is adsorbed. Each fragment is alone in its cell on a clean face, where a film that grows is crowded and rough. Energies are electronic, with no zero-point energy unless they say so. The slab is Ni48Si24, with its lowest 32 atoms held, in a cell of 1.05 nm² by 22.5 Å, with a dipole correction. Its k-mesh is 2×2 shifted for structures and 3×3 for energies, which are extrapolated from a Gaussian smearing of 0.2 eV. Each energy had a search for lower electronic states. rev-vdW-DF2's also tested for a magnet, and the other methods have spin only where it found one. Free molecules and solids were relaxed in rev-vdW-DF2 too, in cells and meshes of their own, and each method has one cutoff for them and the slab. Atoms count as bonded within 1.22 times the sum of their covalent radii plus 0.1 Å, and hollows of different stacking aren't told apart. Wavenumbers are with the slab held still, so by the reduced mass the stretch of a bond to one of its atoms is too low, by up to about half where that atom is much the lighter.", "search": "The learned potential PET-MAD relaxed 112 starts, which were made by docking it at random sites. It then tried 96 changes to the lowest. Another learned potential relaxed 144 more starts. DFT relaxed 5 of the proposed structures.", "known_errors": ["Against 9 binding energies of H, O and small molecules on Ru, Rh and Ir, derived from measurements, the mean absolute error was 0.33 eV (29% of the mean size) in rev-vdW-DF2, 0.49 (43%) in r²SCAN+rVV10, 0.33 (29%) in optB88-vdW and 0.29 (25%) in RPBE. In rev-vdW-DF2, all of them were too strong. RPBE's error is mostly that of NH₃ and two alkanes, which it binds too weakly or not at all. In rev-vdW-DF2, 7 differences between them of over 0.2 eV (0.61 on average) were 25% off, and 100% had the right sign. So rev-vdW-DF2 missed our pass mark (0.2 eV and 25%, with differences under 50% off and 85% right in sign). Trends between faces are barely tested. No measured case had a halogen, a precursor or a large ligand, or was on Mo or a compound.", "A random 75 early fragments were searched again, about three times as hard and from another seed. In rev-vdW-DF2 that found a state over 0.1 eV lower (3% of a mean formation energy) in 6 of them, by at most 0.8 eV. The larger ones among them had had about 50 to 65 starts on PET-MAD, where later ones have 112."], "first_starts_that_became_something_else_on_PET-MAD": {"cyclo[C(NC(CH2)2)CH2N]*": 5, "cyclo[C(CH2)CH2NC(CH2)N]*": 3, "CH2C(CH2)N* + CH2CN*": 3, "cyclo[C(CH2)N(C(CH2)2)N]*": 2, "others": 4}, "formation_energy_eV": {"reaction": "5 CH4(g) + 2 NH3(g) → CH2C(CH2)NC(CH2)N* + 10 H2(g)", "rev-vdW-DF2": 6.17, "r²SCAN+rVV10": 6.88, "optB88-vdW": 6.08, "RPBE": 8.65, "range": "2.57 eV, 37% of their mean size (0.80 eV without RPBE)", "signs": "agree"}, "in_rev-vdW-DF2": {"bonded": "C to 1 Ni (×3); N to 1 Ni and 1 Si", "bonds_to_the_slab_Å": {"C1–Ni(s)": [2.02], "C5–Ni(s)": [2.0], "C10–Ni(s)": [2.07], "N13–Si(s)": [1.74], "N13–Ni(s)": [1.93]}, "own_bonds_Å": {"C1–C4": 1.45, "C4–C5": 1.46, "C4–N8": 1.34, "N8–C9": 1.33, "C9–C10": 1.48, "C9–N13": 1.36}, "bader_charge_e": -1.53, "bader_charges_e": {"C1": -0.17, "C4": 0.5, "C5": -0.16, "N8": -1.19, "C9": 1.0, "C10": -0.17, "N13": -1.5}, "work_function_eV": {"clean": 4.95, "with_it": 4.83}, "d_band_centre_of_the_bonded_atoms_when_clean_eV": -1.48, "largest_move_of_a_slab_atom_Å": 0.42, "wavenumbers_cm-1": "102 136 157 204 286 328 353 373 383 431 487 547 614 644 652 674 695 712 830 870 912 946 983 992 1019 1083 1229 1242 1314 1388 1402 1418 1437 2954 2982 2986 3030 3063 3066", "poses_and_their_eV_above_it_on_the_structures_mesh": [["C to 1 Ni (×3); N to 1 Ni and 1 Si", 0.0], ["C to 1 Ni (×3); N to 1 Si; N to 1 Ni and 1 Si", 0.01], ["C to 1 Ni (×2); N to 1 Ni; C to 1 Si; N to 1 Ni and 1 Si", 0.01], ["C to 1 Si; C to 1 Ni (×2); N to 1 Ni; N to 2 Ni and 1 Si", 0.09], ["C to 1 Ni (×4); N to 1 Ni; C to 1 Si; N to 2 Ni and 1 Si", 0.21]], "structure_Å": "C1 0.00 0.00 1.98; H2 0.75 0.59 2.52; H3 -0.02 -1.05 2.29; C4 -1.30 0.64 1.90; C5 -1.43 2.09 1.92; H6 -2.33 2.44 2.43; H7 -0.52 2.64 2.22; N8 -2.48 0.00 1.83; C9 -2.81 -1.20 1.36; C10 -4.25 -1.52 1.48; H11 -4.45 -2.57 1.71; H12 -4.75 -0.86 2.21; N13 -1.99 -2.01 0.64; Ni(s) 0.66 0.09 0.08; Ni(s) -1.95 2.51 0.04; Ni(s) -5.08 -0.84 -0.29; Si(s) -0.81 -1.53 -0.55; Ni(s) -2.52 -3.34 -0.65"}, "run_times": ["a search for a fragment's poses with the learned potential PET-MAD (85 atoms): 839 s on 16 vCPUs (Intel Xeon).", "relaxations with a learned potential, and not DFT (85 atoms): 24 s on one shared H100.", "rev-vdW-DF2 relaxation of a slab, 6 runs (72 to 85 atoms): 23 to 167 s each on 16 vCPUs (AMD EPYC, Intel Xeon).", "rev-vdW-DF2 single point on a slab, with a search for lower electronic states, 4 runs (72 to 85 atoms): 21 to 368 s each on 16 vCPUs (AMD EPYC, Intel Xeon).", "r²SCAN+rVV10 single point on a slab, with a search for lower electronic states, 2 runs (72 to 85 atoms): 89 to 299 s each on 16 vCPUs (AMD EPYC, Intel Xeon).", "optB88-vdW single point on a slab, with a search for lower electronic states, 2 runs (72 to 85 atoms): 32 to 61 s each on 16 vCPUs (AMD EPYC, Intel Xeon).", "RPBE single point on a slab, with a search for lower electronic states, 2 runs (72 to 85 atoms): 26 to 159 s each on 16 vCPUs (AMD EPYC, Intel Xeon).", "rev-vdW-DF2 force constants of an adsorbate by finite differences in the DFT code, 3 runs (85 atoms): 382 to 798 s each on 16 vCPUs (AMD EPYC, Intel Xeon)."]}